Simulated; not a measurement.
{"formula": "Na2Pb2USe6", "space_group": "C2/m", "property": "effective masses", "method": {"name": "r²SCAN+rVV10 without spin–orbit coupling or phonons, as the bare bands' conductivity masses, averaged over each edge's carriers at 300 K", "program": "The DFT code and BoltzTraP2 26.3.1"}, "notes": ["A carrier's mass is the harmonic mean over directions.", "The distance to the next band is the least at one k-point, among the states within 0.1 eV of the edge.", "A density-of-states mass gives the effective density of states at 300 K, and can lie under the conductivity mass where a band isn't parabolic.", "Values are capped at 50 mₑ. A heavier mass is only rough, and the interpolation's noise can make it far too light.", "In reality an actinide's 5f bands are much changed by spin–orbit coupling and by correlation, which are left out, so the figures for any edge that is made of them are only a rough guide.", "Coordinates of k are in the reciprocal axes of the conventional cell.", "The remaining notes are on the crystal's structure and ground state.", "Without spin–orbit coupling, the gap in r²SCAN+rVV10 of a compound of Pb, Bi or Po can be far wider than the real one, as it is in PbTe and Bi₂Te₃.", "With spin–orbit coupling a gap in r²SCAN+rVV10 is usually too narrow, so it needn't be nearer the real one than the gap without."], "caution": "Some of these results are doubtful; see the notes after them.", "values": {"electron_mass_mₑ": "over 50", "electron_masses_by_direction_mₑ": {"at 9° from a": "over 50", "along b": "over 50", "at 9° from the normal to the ab plane": "over 50"}, "electron_density_of_states_mass_mₑ": 32, "effective_density_of_conduction_states_at_300_K_per_cm3": 4.5e+21, "conduction_bottom_at": "zone-boundary point k = (0.5, 0.5, 0)", "distance_to_the_next_conduction_band_eV": 0.19, "hole_mass_mₑ": 0.85, "hole_masses_by_direction_mₑ": {"along b": 0.5, "at 4° from the normal to the bc plane": 0.77, "at 4° from c": 4.7}, "hole_density_of_states_mass_mₑ": 2.2, "effective_density_of_valence_states_at_300_K_per_cm3": 8e+19, "valence_top_at": "zone-boundary point k = (0.5, 0.5, 0)", "distance_to_the_next_valence_band_eV": 0.36}, "structure": {"cell": {"a": 7.479, "b": 12.536, "c": 7.124, "beta": 110.88}, "sites": [["Na", "4g", 0, 0.1788, 0], ["Pb", "4h", 0, 0.3323, 0.5], ["U", "2c", 0, 0, 0.5], ["Se", "4i", 0.2112, 0, 0.266], ["Se", "8j", 0.2325, 0.1515, 0.7379]], "relaxed_in": "r²SCAN+rVV10", "starting_structure": "a calculated one from the Alexandria database"}, "ground_state": {"method": "r²SCAN+rVV10", "program": "dft", "energy_above_hull_meV_per_atom": 64, "magnetic_order": "none"}, "notes_on_the_results": {"notes": ["Electrons, whose edge lies at the zone-boundary point k = (0.5, 0.5, 0): 350 mₑ at 9° from a, 500 along b and 2400 at 9° from the normal to the ab plane, with a harmonic mean of 570. Their density-of-states mass, with all bands and valleys, is 31.6 mₑ. At the edge's own wavevector, the next band lies 0.20 eV higher. Among the states within 0.1 eV of the edge, that vertical distance falls to about 0.19 eV.", "The gap of these bands, 0.75 eV, is well under HSE06's with spin–orbit coupling, 1.40, so their edges may be other states than the real ones, or have other shapes."], "on_the_method": {"known_error": "We have no test on bands as narrow as its electrons', whose masses depend strongly on the functional, and whose real carriers often hop as small polarons."}}, "run_times": {"this_property": ["r²SCAN+rVV10 single point with band energies, 6 runs (11 atoms, 80 k-points): from 10 s (bands at 25 k-points) to 37 s (bands at 320 k-points) on 16 vCPUs (Intel Xeon), summing to 2.2 min.", "BoltzTraP2, band interpolation and Boltzmann transport (11 atoms, 7 bands, 592 irreducible k-points): 23 s on 4 vCPUs (AMD EPYC).", "Together these used 36 vCPU-minutes."]}}